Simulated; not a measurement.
{"formula": "Sc4ZrIr5", "space_group": "P4/mmm", "property": "orbital make-up of the electronic states", "method": {"name": "r²SCAN, with Löwdin's projections of the states", "program": "our DFT code", "known_error": "In our tests on 61 crystals, our DFT code and VASP agreed within 0.05 eV on a centre and 1 point on a share nine times in ten, but another choice of orbitals often changes a share by 10 to 60% of itself, and typically moves a centre by 0.1 eV, or by 0.3 for an early metal's d and 0.7 for a metal's p."}, "notes": ["Our DFT code projects the states on free atoms' orbitals, made orthogonal by Löwdin's method, and our own script averages over energy, so counts and shares are approximate.", "A shell's centre is the mean energy of the middle 80% of its filled states, over all its element's atoms, and its marks are the means around their 10% and 90% points. Its count includes its share of the bonds, so a formally empty shell has one too.", "Energies are from the Fermi level, and states are counted down to −12 eV, or −17 for Sc 3d and Zr 4d. A shell may have gaps between its marks, so its centre is a mean and needn't be a level. Weight in a distant band can pull a mark far out, and the centre too.", "Densities of states are of both spins, and are converged to about 5%, except beside narrow peaks and in dips. Those at the Fermi level are averaged over about 0.1 eV, so beside a steep edge they take in its tail.", "The rest of the states lies in shells that aren't named, such as most elements' outer s, or in no orbital, as between the atoms. Most metals' empty p shells aren't projected on, so their neighbours' counts and shares take in part of that weight.", "The d shell of Sc is wide enough to take in part of the neighbours' states, so its weight in the filled states and at the Fermi level can be too high.", "These states are calculated without spin–orbit coupling, which would split Ir 5d."], "values": {"filled_shells": {"Sc 3d": {"electrons_per_atom": 1.9, "centre_eV": -2.99, "lower_mark_eV": -4.9, "upper_mark_eV": -1.0}, "Zr 4d": {"electrons_per_atom": 3.0, "centre_eV": -3.55, "lower_mark_eV": -5.5, "upper_mark_eV": -1.0}, "Ir 5d": {"electrons_per_atom": 8.1, "centre_eV": -3.14, "lower_mark_eV": -4.6, "upper_mark_eV": -1.7}}, "states_at_the_fermi_level_per_eV_per_atom": 0.34, "mean_states_per_eV_per_atom_in_ranges_from_the_fermi_level": {"−1.5 to 0 eV": 0.37, "−0.3 to 0 eV": 0.34, "0 to 0.3 eV": 0.38, "0 to 1.5 eV": 0.7}, "shares_at_the_fermi_level_percent": {"Ir 5d": 39, "Zr 4d": 20, "Sc 3d": 19, "the rest": 22}, "states_at_the_fermi_level_per_eV_per_atom_of_its_element": {"Sc 3d": 0.16, "Zr 4d": 0.67, "Ir 5d": 0.27}}, "structure": {"cell": {"a": 3.16, "c": 16.875}, "sites": [["Sc", "2g", 0, 0, 0.206], ["Sc", "2g", 0, 0, 0.4021], ["Zr", "1a", 0, 0, 0], ["Ir", "1d", 0.5, 0.5, 0.5], ["Ir", "2h", 0.5, 0.5, 0.1031], ["Ir", "2h", 0.5, 0.5, 0.3031]], "relaxed_in": "r²SCAN", "starting_structure": "a calculated one from the Alexandria database"}, "ground_state": {"method": "r²SCAN", "program": "our DFT code", "energy_above_hull_meV_per_atom": 22, "magnetic_order": "none"}, "notes_on_the_results": {"notes": ["Within 1.5 eV of the Fermi level the density of states, per eV and atom and averaged over about 0.1 eV, is highest (1.04) at the upper end of that range. Within 1.5 eV of the Fermi level it is lowest (0.27) at −0.55 eV."]}, "run_times": {"this_property": ["Our DFT code, r²SCAN single point with density of states (10 atoms, 363 k-points, 1,764-point k-mesh for the density of states): 19 s on 16 vCPUs (AMD EPYC)."]}}